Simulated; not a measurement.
{"formula": "CoAlCr4S8", "space_group": "F-43m", "property": "infrared spectrum", "method": {"name": "r²SCAN, from the harmonic vibrations at Γ and the Born charges, with those charges from Berry phases, and with the electronic permittivity in HSE06", "program": "dft", "known_error": "In our tests of r²SCAN on 200 measured infrared and Raman lines of 41 crystals, half of the frequencies were within 1.6% and nine in ten within 7%, soft ones worst, but no intensity was compared with a measurement; none of those tests was on a magnet."}, "notes": ["In our tests HSE06's electronic permittivity was 5% below the measured one in MnO, and 7 to 25% below PBEsol+U's in four oxides.", "By symmetry, the optical modes are 3A1 + 3E, seen in Raman spectra alone; 7T2, seen in both Raman and infrared spectra; and 3T1, seen in neither.", "Only a few kinds of bond are examined in naming a mode's motion, so it may also stretch others.", "The magnetic order has less symmetry than the atoms, and the modes are averaged over its domains, so any splitting that it causes is left out.", "The lines are at their harmonic, transverse frequencies. Stability away from Γ wasn't calculated. Intensities are areas, averaged over directions and for a mole of the formula as it's written. A relative one has the largest as 100, and is null where symmetry forbids the line. Only the main shares of the kinetic energy are given.", "The remaining notes are on the crystal's structure and ground state.", "r²SCAN's large moments can open a gap in a chalcogenide or pnictide of Fe, Co or Ni that is really a metal, as FeSe is, though a real gap may also be over twice as wide.", "r²SCAN can choose the wrong magnetic order, or give one to a crystal that really has none."], "caution": "The crystal's structure or ground state is in some doubt; see the notes after the results.", "structure": {"cell": {"a": 9.939}, "sites": [["Co", "4a", 0, 0, 0], ["Al", "4c", 0.25, 0.25, 0.25], ["Cr", "16e", 0.6282, 0.6282, 0.6282], ["S", "16e", 0.382, 0.382, 0.382], ["S", "16e", 0.8673, 0.8673, 0.8673]], "relaxed_in": "r²SCAN", "starting_structure": "a guess, made by putting other elements into another crystal's structure, and relaxing or resizing it with learned potentials"}, "values": {"infrared_active_lines": 7, "strongest_line_cm-1": 423, "its_intensity_km_per_mol": 2375, "total_intensity_km_per_mol": 4822, "highest_polar_longitudinal_frequency_cm-1": 447, "lines": [{"frequency_cm-1": 140, "symmetry": "T1", "relative_intensity": null, "raman_active": false, "kinetic_energy": "Cr 61%, S 39%"}, {"frequency_cm-1": 144, "symmetry": "T2", "relative_intensity": 0, "raman_active": true, "kinetic_energy": "Co 55%, S 24%, Cr 21%"}, {"frequency_cm-1": 174, "symmetry": "T2", "relative_intensity": 1, "raman_active": true, "kinetic_energy": "S 39%, Al 28%, Cr 19%"}, {"frequency_cm-1": 203, "symmetry": "E", "relative_intensity": null, "raman_active": true, "kinetic_energy": "Cr 78%, S 22%"}, {"frequency_cm-1": 237, "symmetry": "T1", "relative_intensity": null, "raman_active": false, "kinetic_energy": "S 98%"}, {"frequency_cm-1": 248, "symmetry": "E", "relative_intensity": null, "raman_active": true, "kinetic_energy": "S 100%"}, {"frequency_cm-1": 258, "symmetry": "T2", "relative_intensity": 21, "raman_active": true, "kinetic_energy": "S 47%, Cr 32%, Co 15%"}, {"frequency_cm-1": 293, "symmetry": "A1", "relative_intensity": null, "raman_active": true, "kinetic_energy": "Cr 83%, S 17%"}, {"frequency_cm-1": 307, "symmetry": "T1", "relative_intensity": null, "raman_active": false, "kinetic_energy": "S 63%, Cr 37%"}, {"frequency_cm-1": 308, "symmetry": "T2", "relative_intensity": 3, "raman_active": true, "kinetic_energy": "S 84%"}, {"frequency_cm-1": 311, "symmetry": "E", "relative_intensity": null, "raman_active": true, "kinetic_energy": "S 78%, Cr 22%"}, {"frequency_cm-1": 329, "symmetry": "T2", "relative_intensity": 77, "raman_active": true, "kinetic_energy": "S 52%, Cr 47%"}, {"frequency_cm-1": 371, "symmetry": "T2", "relative_intensity": 0, "raman_active": true, "kinetic_energy": "S 60%, Cr 34%", "motion": "stretches Co–S"}, {"frequency_cm-1": 375, "symmetry": "A1", "relative_intensity": null, "raman_active": true, "kinetic_energy": "S 86%", "motion": "stretches Co–S"}, {"frequency_cm-1": 393, "symmetry": "A1", "relative_intensity": null, "raman_active": true, "kinetic_energy": "S 97%"}, {"frequency_cm-1": 423, "symmetry": "T2", "relative_intensity": 100, "raman_active": true, "kinetic_energy": "Al 51%, S 48%", "motion": "stretches Al–S"}]}, "ground_state": {"method": "r²SCAN", "program": "dft", "energy_above_hull_meV_per_atom": 0, "magnetic_order": "antiferromagnetic"}, "notes_on_the_results": {"notes": ["The Born charges, as means over directions and each element's atoms, are −0.50 for Co, 3.30 for Al, 2.38 for Cr and −1.54 for S. A line's dipole needn't follow from the mean Born charges, since their principal values run from 2.00 to 3.13 for Cr and from −2.70 to 0.20 for S. A flat surface's strongest phonon polariton, at which the permittivity is −1, lies at 445 cm⁻¹.", "The remaining notes are on the crystal's structure and ground state.", "In its magnetic order, a distortion strains the crystal by up to 0.5% and shifts atoms by up to 0.06 Å, which is averaged out in the structure that is given."]}, "run_times": {"this_property": ["r²SCAN finite-difference Γ-point phonons with their ground state (28 atoms, 49 k-points, spin-polarised): 13 min on 16 vCPUs (AMD EPYC).", "r²SCAN single point with Berry-phase polarisation, 23 runs (28 atoms, 6×6×6 k-mesh, spin-polarised): 32 s to 5.5 min each on 16 vCPUs, summing to 71 min.", "HSE06 single point (28 atoms, 25 k-points, spin-polarised): 77 s on 16 vCPUs (AMD EPYC).", "HSE06 DFPT permittivity and Born charges with their ground state (28 atoms, 25 k-points, further k-points of its own for the field's response, spin-polarised): 10 min on 32 vCPUs (AMD EPYC).", "Together these used 28 vCPU-hours."]}}